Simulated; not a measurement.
{"formula": "Ca2MnO3", "space_group": "Immm", "property": "phonon spectrum", "method": {"name": "harmonic phonons by finite displacements in r²SCAN+U", "program": "The DFT code for the forces and phonopy 4.13 for the interpolation, with our own scripts for the force constants and sums", "known_error": "In our tests of r²SCAN on magnetic insulators, mostly with a U, the highest optical frequency at Γ, without any longitudinal shift, was typically 1% from the measured one and at worst 35% (17 crystals), and the entropy, which lacks the spins' part, up to 22% too low (4)."}, "notes": ["The force constants are from frozen waves at 9 distinct wavevectors, on a superlattice that is at least 11 Å across.", "Its magnetic state has less symmetry than its space group, as has any distortion that comes with it, which can split modes, and where it makes two kinds of one named point, the softer is listed.", "The LO–TO splitting is from Born charges and ε∞ found by perturbation theory with PBEsol+U, on the crystal as relaxed in PBEsol+U, with a U of 3.9 eV on Mn, so the longitudinal modes and the highest frequency are less sure than the rest.", "The optical frequencies at Γ are without the shift of the longitudinal modes.", "The sums over the modes are given whether or not the crystal survives to each temperature, and leave out anharmonicity, thermal expansion and the spins' part.", "An instability between the calculated wavevectors could be missed, as could a weak one to a uniform strain.", "The Debye temperature is that of a Debye spectrum with the same mean frequency, and can lie far from the usual one, which rests on the sound waves.", "The dispersion's lines are in the reciprocal axes of the conventional cell, and run from Γ up to the wave that doubles the primitive cell. A point with * is interpolated, which is least sure for the lowest branches, and can make a real mode imaginary. At ζ = 0 the longitudinal modes have their shift for that direction. The moments make some equivalent directions unlike. Each line is only one of those, and its indices don't say which.", "Wavevectors q are in the reciprocal axes of the conventional cell.", "The remaining notes are on the crystal's structure and ground state.", "In our tests on oxides of divalent Mn or Ni, the gap in r²SCAN with a U was mostly too narrow, by up to 1.8 eV.", "r²SCAN+U can choose the wrong magnetic order, or give one to a crystal that really has none."], "structure": {"cell": {"a": 3.298, "b": 4.71, "c": 9.873}, "sites": [["Ca", "4i", 0, 0, 0.3349], ["Mn", "2a", 0, 0, 0], ["O", "2d", 0.5, 0, 0.5], ["O", "4j", 0.5, 0, 0.1582]], "relaxed_in": "r²SCAN+U (U = 1.7 eV on Mn)", "starting_structure": "a calculated one from the Alexandria database"}, "values": {"has_imaginary_modes": false, "highest_frequency_cm-1": 560, "optical_frequencies_at_gamma_cm-1": [93, 139, 207, 227, 255, 263, 267, 275, 288, 312, 385, 388, 389, 413, 446], "highest_longitudinal_frequency_at_gamma_cm-1": 560, "frequencies_at_zone_boundary_cm-1": {"q = (0, 0, 1)": [86, 99, 137, 146, 170, 176, 188, 211, 252, 256, 265, 310, 314, 362, 390, 410, 520, 538], "q = (1/2, 0, 1/2)": [87, 144, 169, 195, 198, 211, 238, 243, 272, 290, 313, 334, 366, 366, 373, 409, 448, 478], "q = (0, 1/2, 1/2)": [117, 130, 140, 148, 156, 183, 215, 239, 254, 269, 295, 301, 361, 362, 388, 471, 497, 520], "q = (1/2, 1/2, 0)": [140, 145, 157, 186, 218, 220, 258, 267, 272, 319, 346, 351, 368, 369, 394, 423, 427, 502]}, "dispersion_cm-1": {"(ζ, 0, 0)": {"ζ = 0": [0, 0, 0, 93, 151, 207, 227, 255, 267, 275, 288, 312, 356, 385, 388, 413, 446, 559], "ζ = 1/4*": [92, 94, 126, 156, 214, 215, 249, 251, 257, 277, 286, 319, 381, 382, 384, 391, 418, 547], "ζ = 1/2*": [87, 142, 172, 195, 197, 210, 239, 253, 268, 281, 317, 342, 366, 367, 373, 411, 426, 491], "ζ = 3/4*": [100, 132, 151, 155, 163, 184, 232, 251, 286, 287, 290, 325, 334, 368, 397, 410, 479, 479], "ζ = 1": [86, 99, 137, 146, 170, 176, 188, 211, 252, 256, 265, 310, 314, 362, 390, 410, 520, 538]}, "(0, ζ, 0)": {"ζ = 0": [0, 0, 0, 139, 179, 207, 227, 255, 263, 275, 288, 312, 334, 388, 389, 413, 446, 549], "ζ = 1/4*": [74, 77, 120, 136, 169, 199, 200, 255, 267, 285, 292, 317, 338, 375, 389, 437, 473, 535], "ζ = 1/2*": [117, 133, 136, 142, 164, 180, 187, 254, 270, 278, 298, 316, 331, 362, 388, 476, 496, 519], "ζ = 3/4*": [106, 106, 145, 152, 170, 175, 177, 252, 256, 268, 280, 305, 314, 359, 389, 432, 512, 541], "ζ = 1": [86, 99, 137, 146, 170, 176, 188, 211, 252, 256, 265, 310, 314, 362, 390, 410, 520, 538]}, "(0, 0, ζ)": {"ζ = 0": [0, 0, 0, 93, 139, 207, 244, 255, 263, 267, 275, 312, 385, 388, 389, 413, 426, 560], "ζ = 1/4*": [30, 36, 63, 95, 139, 206, 234, 248, 255, 263, 289, 310, 377, 384, 389, 396, 452, 559], "ζ = 1/2*": [59, 67, 104, 124, 139, 202, 211, 222, 254, 263, 298, 301, 351, 369, 389, 404, 481, 554], "ζ = 3/4*": [83, 86, 125, 138, 172, 192, 193, 193, 252, 264, 275, 308, 324, 364, 389, 409, 506, 546], "ζ = 1": [86, 99, 137, 146, 170, 176, 188, 211, 252, 256, 265, 310, 314, 362, 390, 410, 520, 538]}}, "density_of_states": {"bin_width_cm-1": 40, "percent_of_modes": [0, 1, 6, 12, 10, 10, 11, 12, 9, 12, 5, 4, 4, 3]}, "mean_frequency_cm-1": 284, "mean_frequency_by_element_cm-1": {"Ca": 251, "Mn": 158, "O": 348}, "debye_temperature_of_the_mean_frequency_K": 545, "widest_gap_cm-1": 0, "zero_point_energy_meV_per_atom": 52.8, "vibrational_free_energy_meV_per_atom": {"50 K": 53, "100 K": 51, "200 K": 42, "298 K": 24, "600 K": -71, "1000 K": -254}, "vibrational_entropy_J_per_K_mol_atoms": {"50 K": 0.9, "100 K": 4.5, "200 K": 13.8, "298 K": 21.6, "600 K": 37.5, "1000 K": 49.9}, "isochoric_heat_capacity_J_per_K_mol_atoms": {"50 K": 2.5, "100 K": 9.0, "200 K": 17.6, "298 K": 21.0, "600 K": 23.9, "1000 K": 24.5}, "isochoric_specific_heat_at_298_K_J_per_g_K": 0.69, "mean_on_site_force_constant_N_per_m": {"Ca": 166, "Mn": 97, "O": 124}, "rms_displacement_along_one_axis_at_298_K_Å": {"Ca": 0.07, "Mn": 0.089, "O": 0.083}, "rms_displacement_along_one_axis_at_0_K_Å": {"Ca": 0.044, "Mn": 0.047, "O": 0.059}, "rms_displacement_by_axis_at_298_K_Å": {"Ca": {"a": 0.069, "b": 0.07, "c": 0.07}, "Mn": {"a": 0.085, "b": 0.1, "c": 0.079}, "O": {"a": 0.08, "b": 0.09, "c": 0.078}}}, "ground_state": {"method": "r²SCAN+U", "program": "dft", "energy_above_hull_meV_per_atom": 21, "magnetic_order": "antiferromagnetic"}, "notes_on_the_results": {"notes": ["The zone's boundary is listed only where a wave doubles the cell. The softest mode there has 83% of its kinetic energy on Mn and 15% on O, and moves the atoms mostly along b. Mn moves furthest.", "The spectrum has no gap wider than 6 cm⁻¹.", "The forces are those of its calculated antiferromagnetic order at 0 K."]}, "run_times": {"this_property": ["r²SCAN+U single point (12 atoms, 128 k-points, spin-polarised): 12 s on 4 vCPUs (AMD EPYC).", "r²SCAN+U single point, 75 runs (spin-polarised): from 8 s (12 atoms, 128 k-points) to 62 s (24 atoms, 64 k-points) on 16 vCPUs, summing to 34 min.", "PBEsol+U single point, 2 runs (12 atoms, spin-polarised): 5 s (63 k-points) and 11 s (256 k-points) on 4 vCPUs (AMD EPYC).", "PBEsol+U relaxation (12 atoms, 63 k-points, spin-polarised, 5 steps): 9 s on 16 vCPUs (AMD EPYC).", "PBEsol+U single point with band energies, 3 runs (12 atoms, 256 k-points, spin-polarised): from 9 s (bands at 36 k-points) to 17 s (bands at 136 k-points) on 16 vCPUs (Intel Xeon), summing to 36 s.", "PBEsol+U DFPT permittivity and Born charges with their ground state (12 atoms, 63 k-points, further k-points of its own for the field's response, spin-polarised): 23 s on 16 vCPUs (Intel Xeon).", "phonopy, phonon spectrum and thermal properties from given force constants (6 atoms): 3 s on 4 vCPUs (AMD EPYC).", "phonopy, phonon density of states from given force constants (6 atoms): 2 s on 4 vCPUs (AMD EPYC).", "phonopy, phonon dispersion from given force constants (6 atoms): 2 s on 4 vCPUs (AMD EPYC).", "Together these used 9.5 vCPU-hours."]}}